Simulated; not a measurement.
{"formula": "Cu2PdSiTe4", "space_group": "I-42m", "property": "Bader charges", "method": {"name": "r²SCAN+rVV10, with Bader's analysis of the density", "program": "our DFT code", "known_error": "In our tests on over 100 crystals, our DFT code's and VASP's mean charges of an element differed by 0.01 e in the median, and by about 0.3 e at most, in perchlorates, where our DFT code's match a calculation with all the electrons."}, "notes": ["A Bader charge is not an oxidation state: in a salt it's usually smaller, and in an alloy it also counts how the atoms share the space.", "Our own script averages the atoms' charges, and gives any maximum of the density on a bond between two like atoms of a non-metal or metalloid to those atoms.", "Electrons between the atoms, as in an electride, count as an atom's unless the density has a maximum there.", "The values leave out spin–orbit coupling."], "values": {"mean_charges_e": {"Cu": 0.2, "Pd": -0.18, "Si": 0.72, "Te": -0.24}, "mean_basin_volumes_Å3": {"Cu": 16.4, "Pd": 23.6, "Si": 17.4, "Te": 33.0}}, "structure": {"cell": {"a": 6.024, "c": 11.351}, "sites": [["Cu", "4d", 0, 0.5, 0.25], ["Pd", "2a", 0, 0, 0], ["Si", "2b", 0, 0, 0.5], ["Te", "8i", 0.2446, 0.2446, 0.3715]], "relaxed_in": "r²SCAN+rVV10", "starting_structure": "a calculated one from the Alexandria database"}, "ground_state": {"method": "r²SCAN+rVV10", "program": "our DFT code", "energy_above_hull_meV_per_atom": 111, "magnetic_order": "none"}, "run_times": {"this_property": ["Our DFT code, r²SCAN+rVV10 single point with Bader charges (8 atoms, 432 k-points): 30 s on 4 vCPUs (AMD EPYC)."]}}